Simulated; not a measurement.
{"material": "amorphous P₀.₉Hf₀.₁O₂.₄₅ on Ge", "family": "amorphous insulators on silicon, germanium and other cubic channels", "design": {"channel": "Ge", "host": "P", "guest": "Hf", "share": 0.1, "nitrogen": 0}, "what": "one cell of amorphous P₀.₉Hf₀.₁O₂.₄₅", "formula": "Hf3O76P28", "method": "Quenched from the melt with the learned potential PET-MAD, which also gave the vibrations, and relaxed with its cell in r²SCAN (our DFT code). The gap with vibrations is from one snapshot, so its difference from the gap at rest is noisy. A gap is at Γ. It passes over one filled level for every 20 anions, and up to as many empty ones that are spread over fewer than ten atoms. The optical permittivity is from r²SCAN in VASP.", "check_against_measurements": {"summary": "This method failed its check, against internal photoemission from one group on 12 channels and photoemission from seven groups on silicon. Between channels, a change in the insulator's conduction edge over the channel's valence edge was 0.68 eV off (root mean square), where 0.5 was allowed and predicting no change gives 0.70. A change of insulator was 0.69 eV off for electrons, against 0.64, and 0.87 for holes, against 0.92. Without silica, both were about twice as far off as predicting no change. Against internal photoemission, the conduction edges of insulators other than silica lay 0.5 eV too low on silicon, on average, and 0.5 eV too high on germanium. Barriers for holes were 0.7 eV too high on average, and Al₂O₃'s and HfO₂'s on silicon 0.9 to 2.3 eV too high. Nine of the alloy channels weren't compared, SiGe among them. The channel's gap, which the barrier for electrons subtracts, is unchecked, as are the density, the permittivity and the bonds.", "properties": {}}, "caveats": ["By our own rule, a cell is partly crystallised if its cations' strongest Bragg peak is over half a perfect crystal's. Glassy ones have 0.15 to 0.4 of it, and some lie between.", "The hybrid's gaps of these glasses can miss those of real films by about 2 eV either way. Silica's is 9.9 eV against a measured 8.9 (Afanas'ev and Stesmans, 2000)."], "quench_ps": 14.1, "partly_crystallised": false, "density_g_cm3": 2.448, "optical_permittivity_zz": 2.172, "gap_ev": {"r2scan": 5.395, "hse06": 6.575, "dielectric_dependent_pbe0": 9.629, "dielectric_dependent_pbe0_with_vibrations": 8.79}, "cations": {"Hf": {"anions_around": 6.333, "median_bond_angstrom": 2.091}, "P": {"anions_around": 4.0, "median_bond_angstrom": 1.557}}, "largest_force_left_ev_angstrom": 0.041, "structure_from_learned_potential": {"lattice_angstrom": [[12.661, 0.0, 0.0], [0.0, 12.661, 0.0], [0.0, 0.0, 12.661]], "sites_fractional": [["P", 0.4194, 0.0921, 0.8116], ["P", 0.0379, 0.5758, 0.2078], ["Hf", 0.5153, 0.7379, 0.5651], ["O", 0.5379, 0.0292, 0.5668], ["O", 0.4419, 0.1408, 0.9198], ["O", 0.8487, 0.64, 0.0251], ["O", 0.2799, 0.4131, 0.3527], ["P", 0.5193, 0.5282, 0.1756], ["O", 0.2378, 0.8554, 0.3879], ["O", 0.4406, 0.1111, 0.2062], ["O", 0.7733, 0.2863, 0.9132], ["O", 0.238, 0.7001, 0.9695], ["O", 0.4676, 0.3371, 0.678], ["O", 0.1334, 0.6398, 0.7786], ["O", 0.3077, 0.5053, 0.7112], ["O", 0.312, 0.9384, 0.6782], ["O", 0.8922, 0.3927, 0.5526], ["O", 0.7954, 0.2421, 0.4742], ["O", 0.5937, 0.4648, 0.7712], ["P", 0.6777, 0.3598, 0.2014], ["O", 0.7691, 0.2861, 0.665], ["P", 0.012, 0.4119, 0.7874], ["O", 0.2694, 0.1703, 0.0948], ["O", 0.6814, 0.0003, 0.4207], ["O", 0.4178, 0.8411, 0.4845], ["O", 0.0734, 0.5639, 0.0924], ["P", 0.8462, 0.6976, 0.1394], ["P", 0.3317, 0.1794, 0.1894], ["O", 0.595, 0.617, 0.643], ["Hf", 0.4652, 0.1857, 0.5626], ["P", 0.2527, 0.0567, 0.6736], ["O", 0.0082, 0.7249, 0.9449], ["O", 0.4174, 0.4339, 0.8493], ["O", 0.7978, 0.171, 0.0875], ["O", 0.4312, 0.7714, 0.985], ["O", 0.4849, 0.1362, 0.7254], ["P", 0.3433, 0.7304, 0.9249], ["O", 0.1407, 0.0475, 0.672], ["O", 0.734, 0.4787, 0.6341], ["P", 0.8223, 0.3959, 0.6525], ["P", 0.5204, 0.2336, 0.9639], ["O", 0.6256, 0.2881, 0.2742], ["O", 0.0139, 0.4861, 0.882], ["O", 0.5889, 0.8184, 0.304], ["P", 0.9134, 0.2885, 0.4763], ["P", 0.5066, 0.3806, 0.779], ["O", 0.7497, 0.6898, 0.1998], ["P", 0.8757, 0.4397, 0.3032], ["O", 0.4881, 0.5283, 0.0655], ["O", 0.748, 0.0932, 0.6101], ["P", 0.7297, 0.2009, 0.5737], ["O", 0.3191, 0.116, 0.5928], ["O", 0.8302, 0.7976, 0.882], ["O", 0.83, 0.5186, 0.3721], ["O", 0.9683, 0.4684, 0.2262], ["P", 0.3299, 0.4095, 0.2388], ["P", 0.4016, 0.0702, 0.3193], ["O", 0.2624, 0.4441, 0.154], ["O", 0.3971, 0.7547, 0.3098], ["O", 0.4023, 0.9503, 0.319], ["O", 0.4624, 0.2951, 0.0409], ["O", 0.2874, 0.12, 0.297], ["O", 0.5288, 0.6401, 0.2265], ["P", 0.6679, 0.5555, 0.7159], ["O", 0.7995, 0.3821, 0.2239], ["P", 0.6242, 0.9675, 0.5137], ["P", 0.8906, 0.7495, 0.9659], ["O", 0.0423, 0.3023, 0.7928], ["O", 0.4704, 0.8187, 0.7061], ["O", 0.3884, 0.3057, 0.4825], ["O", 0.885, 0.426, 0.7493], ["O", 0.6291, 0.4774, 0.2047], ["P", 0.2983, 0.5693, 0.6034], ["O", 0.7331, 0.6057, 0.7944], ["P", 0.3288, 0.5187, 0.8332], ["Hf", 0.1064, 0.6029, 0.9433], ["O", 0.3122, 0.813, 0.828], ["P", 0.5233, 0.7255, 0.3166], ["O", 0.2376, 0.4949, 0.9005], ["P", 0.3513, 0.8457, 0.383], ["O", 0.4395, 0.4678, 0.2554], ["O", 0.8842, 0.8054, 0.0833], ["O", 0.2988, 0.1018, 0.7888], ["O", 0.1811, 0.5955, 0.5904], ["P", 0.0815, 0.6001, 0.6778], ["O", 0.338, 0.4925, 0.5179], ["O", 0.3671, 0.289, 0.2341], ["P", 0.2925, 0.378, 0.4732], ["O", 0.1932, 0.3515, 0.523], ["O", 0.5321, 0.6669, 0.4245], ["O", 0.5499, 0.2964, 0.8559], ["O", 0.3703, 0.6617, 0.6046], ["O", 0.4377, 0.9694, 0.8284], ["O", 0.4554, 0.1206, 0.41], ["O", 0.9914, 0.6504, 0.6292], ["P", 0.7424, 0.2398, 0.0142], ["O", 0.0686, 0.4741, 0.693], ["O", 0.629, 0.8551, 0.556], ["P", 0.3852, 0.8803, 0.7565], ["O", 0.1155, 0.5924, 0.29], ["O", 0.994, 0.2186, 0.5144], ["O", 0.6821, 0.3377, 0.0809], ["O", 0.617, 0.2351, 0.5498], ["O", 0.9476, 0.6637, 0.2053], ["O", 0.9278, 0.3398, 0.3654], ["O", 0.3806, 0.6285, 0.8496], ["O", 0.6219, 0.1746, 0.9877]]}, "structure_after_r2scan": {"lattice_angstrom": [[11.54, 0.476, -0.154], [0.476, 12.385, 0.107], [-0.154, 0.107, 12.45]], "sites_fractional": [["P", 0.4495, 0.0846, 0.8417], ["P", 0.0525, 0.5951, 0.2028], ["Hf", 0.538, 0.745, 0.558], ["O", 0.5389, 0.0298, 0.5775], ["O", 0.5043, 0.1219, 0.9469], ["O", 0.7975, 0.6418, 0.0556], ["O", 0.2654, 0.4138, 0.3414], ["P", 0.4875, 0.5428, 0.1592], ["O", 0.1917, 0.8217, 0.4756], ["O", 0.4171, 0.0765, 0.2482], ["O", 0.8371, 0.282, 0.9167], ["O", 0.2143, 0.7077, 0.9592], ["O", 0.4894, 0.3284, 0.68], ["O", 0.1006, 0.6521, 0.7679], ["O", 0.31, 0.5113, 0.7077], ["O", 0.3176, 0.9692, 0.6978], ["O", 0.9323, 0.3305, 0.5356], ["O", 0.8156, 0.2015, 0.4407], ["O", 0.6189, 0.4597, 0.768], ["P", 0.7049, 0.4019, 0.1847], ["O", 0.8007, 0.2234, 0.6389], ["P", 0.0448, 0.4113, 0.7672], ["O", 0.2925, 0.1605, 0.0802], ["O", 0.6317, 0.0045, 0.3931], ["O", 0.4094, 0.8535, 0.4959], ["O", 0.0506, 0.5678, 0.0836], ["P", 0.8149, 0.7112, 0.163], ["P", 0.3254, 0.168, 0.1917], ["O", 0.629, 0.6017, 0.623], ["Hf", 0.452, 0.1789, 0.5802], ["P", 0.2435, 0.0878, 0.726], ["O", 0.9435, 0.7177, 0.932], ["O", 0.434, 0.4299, 0.851], ["O", 0.8757, 0.2176, 0.1196], ["O", 0.4228, 0.768, 0.001], ["O", 0.503, 0.1292, 0.7458], ["P", 0.3346, 0.7328, 0.9285], ["O", 0.1218, 0.0771, 0.74], ["O", 0.7559, 0.4252, 0.619], ["P", 0.8558, 0.3355, 0.6348], ["P", 0.5667, 0.2308, 0.9796], ["O", 0.6703, 0.3246, 0.2639], ["O", 0.011, 0.4745, 0.8663], ["O", 0.5072, 0.8463, 0.2627], ["P", 0.9439, 0.246, 0.4369], ["P", 0.5322, 0.3722, 0.7817], ["O", 0.7235, 0.7169, 0.2401], ["P", 0.905, 0.4518, 0.3164], ["O", 0.4402, 0.5433, 0.0505], ["O", 0.7509, 0.0465, 0.5599], ["P", 0.7396, 0.1683, 0.5363], ["O", 0.2932, 0.1621, 0.6446], ["O", 0.7292, 0.787, 0.9024], ["O", 0.8581, 0.5065, 0.4093], ["O", 0.0198, 0.4861, 0.2669], ["P", 0.3202, 0.3969, 0.228], ["P", 0.3318, 0.0592, 0.3456], ["O", 0.2398, 0.4214, 0.1389], ["O", 0.3422, 0.7491, 0.3415], ["O", 0.2866, 0.947, 0.3466], ["O", 0.4923, 0.2994, 0.0461], ["O", 0.234, 0.1393, 0.2849], ["O", 0.4722, 0.651, 0.2189], ["P", 0.7063, 0.5274, 0.696], ["O", 0.8244, 0.454, 0.2124], ["P", 0.6342, 0.9775, 0.5072], ["P", 0.8221, 0.7452, 0.9756], ["O", 0.146, 0.3342, 0.7665], ["O", 0.4826, 0.818, 0.7066], ["O", 0.3817, 0.3042, 0.4827], ["O", 0.9269, 0.3465, 0.7359], ["O", 0.6215, 0.5105, 0.1731], ["P", 0.2983, 0.5787, 0.5969], ["O", 0.7978, 0.5635, 0.7641], ["P", 0.334, 0.5215, 0.8324], ["Hf", 0.0802, 0.6072, 0.93], ["O", 0.3098, 0.8227, 0.8299], ["P", 0.4774, 0.7432, 0.3052], ["O", 0.2355, 0.5007, 0.8993], ["P", 0.3007, 0.8377, 0.4257], ["O", 0.4332, 0.4599, 0.2402], ["O", 0.8395, 0.8132, 0.0873], ["O", 0.3147, 0.1109, 0.8396], ["O", 0.1698, 0.6166, 0.5833], ["P", 0.0522, 0.6229, 0.6584], ["O", 0.3314, 0.497, 0.5084], ["O", 0.375, 0.2746, 0.2358], ["P", 0.278, 0.3857, 0.4662], ["O", 0.1657, 0.371, 0.5112], ["O", 0.5416, 0.691, 0.4069], ["O", 0.5887, 0.2856, 0.8621], ["O", 0.3835, 0.6615, 0.5971], ["O", 0.4647, 0.9568, 0.8497], ["O", 0.3726, 0.0966, 0.4503], ["O", 0.9585, 0.6847, 0.6013], ["P", 0.8057, 0.2603, 0.0273], ["O", 0.0338, 0.4952, 0.6677], ["O", 0.6544, 0.8588, 0.5465], ["P", 0.3965, 0.8861, 0.7662], ["O", 0.155, 0.6361, 0.2513], ["O", 0.0378, 0.1629, 0.4468], ["O", 0.7241, 0.3718, 0.0652], ["O", 0.6192, 0.2199, 0.5249], ["O", 0.9365, 0.6725, 0.2189], ["O", 0.9393, 0.3234, 0.3373], ["O", 0.3836, 0.6324, 0.8488], ["O", 0.687, 0.1833, 0.0158]]}, "run_times": ["r²SCAN and HSE06 on the channel's crystal in our DFT code (8 atoms): 44 s on 16 vCPUs (Intel Xeon).", "melt, quench and vibrations of the glass with PET-MAD, 6 runs (107 atoms): 2,508 to 2,619 s each on 4 vCPUs (AMD EPYC).", "r²SCAN relaxation of the glass in our DFT code, 6 runs (107 atoms): 429 to 899 s each on 16 vCPUs (AMD EPYC, Intel Xeon).", "levels of the glass in our DFT code, once with HSE06 and twice with dielectric-dependent PBE0, 6 runs (107 atoms): 278 to 500 s each on 16 vCPUs (AMD EPYC, Intel Xeon).", "melt and quench of the insulator on the channel with PET-MAD, 10 runs (242 atoms): 1,237 to 1,481 s each on 16 vCPUs (AMD EPYC).", "r²SCAN relaxation of the stack in our DFT code, 10 runs (242 atoms): 450 to 1,274 s each on 16 vCPUs (AMD EPYC, Intel Xeon)."]}